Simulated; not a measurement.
{"material": "P6₃/mmc Tc(0001) on Fm-3m Co₂FeAl(111)", "family": "joints between two conductors", "design": {"substrate": "Co2FeAl", "film": "Tc", "fit": 1}, "method": "One abrupt interface between two stoichiometric slabs in vacuum, at 0 K, with the film strained to the substrate. Indices are on the axes of each space group's standard setting. Each crystal was relaxed beforehand in r²SCAN+rVV10 in VASP. The learned potential PET-MAD ranked its faces and endings, and with D3 chose the arrangement, and but for magnetic metals and some other magnets set the film's thinning and inner displacements and each slab's far face, which DFT holds as they are. r²SCAN+rVV10 in our DFT code (PAW, 480 eV, dipole correction) relaxed up to 6 Å on each side of the interface, and the same atoms of each slab alone, for up to three pairs of endings. The values are those of the pair with the highest work of separation less the cost of its two cuts, which is the potential's less what the bare slabs gain in DFT.", "check_against_measurements": {"summary": "The works were compared with published values for 30 pairs. The 6 pairs of solid elements, whose values rest on estimated surface energies, were 0.27 J/m² off (root mean square), but the 24 of a metal on a carbide, nitride or boride, mostly measured as liquid drops and then raised by 28% (the median by which the solid metals' calculated surface energies exceed their liquids' measured surface tensions), were 1.3 J/m² too high on average, and their differences hardly beat predicting none (1.15 against 1.26 J/m²). The work functions of 41 faces, nearly all of elements, were 0.31 eV off, and 0.11 eV too low on average. Works between other compounds, and the distance, are unchecked. About a fifth of the library was added after this comparison: most of its magnets, ordered alloys and semimetals, every crystal of over 24 atoms, and those with Pr, Nd or a noble gas.", "properties": {"work of separation": {"bar": "missed, with an error in a change of 1.18 J/m², against a bar of 0.45 and 1.44 for predicting no change", "least_change_taken_as_resolved": "1.45 J/m²"}, "contact potential": {"bar": "missed, with an error in a change of 0.41 eV, against a bar of 0.30 and 0.82 for predicting no change", "least_change_taken_as_resolved": "0.45 eV"}}}, "warnings": ["Nothing tests how far the two crystals would react in time, or whether this interface could be grown. Other faces, endings or oxygen contents can give very different values."], "substrate": {"formula": "Co2FeAl", "space_group": "Fm-3m", "lattice_lengths_A": [5.644, 5.644, 5.644], "face": "(111)", "cells_in_the_ending": 1, "outer_planes_before_relaxing": "Co, Fe at 0.8 Å, Co at 1.6 Å, Al at 2.4 Å", "on_the_relaxed_bare_face": "each element's outermost atom lies at a depth of 0.0 Å for Co, 0.8 Å for Fe and 2.4 Å for Al", "bare_work_function_eV": 4.04}, "film": {"formula": "Tc", "space_group": "P6_3/mmc", "lattice_lengths_A": [2.733, 2.733, 4.377], "face": "(0001)", "cells_in_the_ending": 1, "outer_planes_before_relaxing": "Tc, Tc at 2.2 Å", "note": "The lattice lengths are the unstrained crystal's, and the bare levels the strained film's.", "bare_work_function_eV": 4.96}, "fit": "7 cells of Tc(0001) on 3 of Co₂FeAl(111), with [1-540] along [1-21], in 41.4 Å² and 90 atoms; the film is strained by −4.4% and −4.4% in the plane and +3.0% along its normal", "values": {"work_of_separation_J_per_m2": 4.61, "shortest_distance_across_A": 2.4, "contact_potential_eV": 0.92}, "standard_errors": {}, "definitions": {"work_of_separation_J_per_m2": "The energy to part the interface into two relaxed slabs, with the film still strained.", "shortest_distance_across_A": "The shortest distance between an atom of the substrate and one of the film.", "contact_potential_eV": "The film's work function less the substrate's, on the bare faces that join."}, "search": ["the learned potential PET-MAD, with D3's dispersion, relaxed 48 placings of 3 pairs of endings, and has a work of separation of 5.19 J/m² for this one", "Co₂FeAl ends, before relaxing and in one cell of its face, in Co, Fe at 0.8 Å, Co at 1.6 Å, Al at 2.4 Å", "Tc ends, before relaxing and in one cell of its face, in Tc, Tc at 2.2 Å", "the potential has no spin, and was given Ni in place of Co and Cr in place of Fe", "in the search, ferromagnetic Co₂FeAl kept its bulk's structure throughout"], "other_endings": ["in the same DFT with Co₂FeAl ending in Fe, Co at 0.8 Å, Al at 1.6 Å, Co at 2.4 Å, which ranks 0.41 J/m² behind: contact potential +0.69 eV and work of separation 4.42 J/m², with a bare work function of 4.27 eV for Co₂FeAl and Tc–Fe nearest across (its joined cell's furthest atom, of Tc, moved 1.31 Å; less sure, for a rearranged joined cell)"], "bonding": "shortest distance across 2.40 Å (Tc–Co, the film's atom first); contacts within 1.17 times their covalent radii and 0.7 Å of both atoms' shortest: Tc–Co 43.5 per nm² at 2.40–3.00 Å, Tc–Fe 12.1 per nm² at 2.62–3.14 Å", "structure": {"cell_A": [[0.0, 6.912, 0.0], [-5.986, -3.456, 0.0], [0.0, 0.0, 40.32]], "symbols": "Al Co Fe Co Al Co Fe Co Al Co Fe Co Al Co Fe Co Al Co Fe Co Al Co Fe Co Al Co Fe Co Al Co Fe Co Al Co Fe Co Al Co Fe Co Al Co Fe Co Al Co Fe Co Tc Tc Tc Tc Tc Tc Tc Tc Tc Tc Tc Tc Tc Tc Tc Tc Tc Tc Tc Tc Tc Tc Tc Tc Tc Tc Tc Tc Tc Tc Tc Tc Tc Tc Tc Tc Tc Tc Tc Tc Tc Tc", "substrate_atoms": 48, "positions_from_the_learned_potential_A": [[-2.0, 1.15, 7.44], [-3.99, 2.3, 8.26], [-3.99, 0.0, 9.07], [-2.0, 1.15, 9.89], [-3.99, 2.3, 10.7], [-3.99, 0.0, 11.52], [-2.0, 1.15, 12.33], [-3.99, 2.3, 13.15], [-3.99, 0.0, 13.96], [-2.0, 1.15, 14.77], [-3.99, 2.3, 15.59], [-3.99, 0.0, 16.4], [-2.0, 1.15, 17.22], [-3.99, 2.3, 18.03], [-3.99, 0.0, 18.85], [-2.0, 1.15, 19.66], [-3.99, -2.3, 7.44], [-5.99, -1.15, 8.26], [0.0, 0.0, 9.07], [-3.99, -2.3, 9.89], [-5.99, -1.15, 10.7], [0.0, 0.0, 11.52], [-3.99, -2.3, 12.33], [-5.99, -1.15, 13.15], [0.0, 0.0, 13.96], [-3.99, -2.3, 14.77], [0.0, 2.3, 15.59], [0.0, 0.0, 16.4], [-3.99, -2.3, 17.22], [0.0, 2.3, 18.03], [0.0, 0.0, 18.85], [-3.99, -2.3, 19.66], [-0.0, 4.61, 7.44], [-2.0, 5.76, 8.26], [-2.0, 3.46, 9.07], [-0.0, 4.61, 9.89], [-2.0, 5.76, 10.7], [-2.0, 3.46, 11.52], [0.0, 4.61, 12.33], [-2.0, 5.76, 13.15], [-2.0, 3.46, 13.96], [0.0, 4.61, 14.77], [-2.0, 5.76, 15.59], [-2.0, 3.46, 16.4], [0.0, 4.61, 17.22], [-2.0, 5.76, 18.03], [-2.0, 3.46, 18.85], [0.0, 4.61, 19.66], [-0.59, 3.98, 32.88], [-2.01, 3.49, 30.68], [-0.59, 3.98, 28.42], [-2.01, 3.49, 26.17], [-0.56, 3.89, 23.91], [-2.0, 3.47, 21.13], [-2.3, 2.0, 32.88], [-3.72, 1.51, 30.68], [-2.3, 2.01, 28.42], [-3.71, 1.48, 26.21], [-2.38, 2.03, 23.9], [-3.88, 1.6, 21.13], [-5.72, -1.95, 32.88], [-1.15, 1.02, 30.68], [-5.72, -1.94, 28.42], [-1.15, 1.04, 26.16], [-5.67, -1.92, 24.01], [-1.17, 1.03, 21.92], [-4.01, 0.03, 32.88], [-5.43, -0.46, 30.68], [-4.01, 0.03, 28.42], [-5.41, -0.44, 26.21], [-4.0, 0.04, 23.27], [-5.43, -0.68, 21.18], [-1.44, -0.46, 32.88], [-2.86, -0.96, 30.68], [-1.44, -0.46, 28.42], [-2.89, -0.95, 26.21], [-1.48, -0.44, 24.02], [-2.7, -0.88, 21.18], [-4.86, 2.5, 32.88], [-0.3, 5.46, 30.68], [-4.86, 2.5, 28.42], [-0.31, 5.45, 26.17], [-4.86, 2.45, 24.03], [-0.31, 5.42, 21.93], [-3.15, 4.47, 32.88], [-4.57, 3.98, 30.68], [-3.15, 4.48, 28.42], [-4.56, 3.97, 26.17], [-3.08, 4.54, 23.9], [-4.54, 3.95, 21.92]], "relaxed_positions_A": [[-2.0, 1.15, 7.44], [-3.99, 2.3, 8.26], [-3.99, 0.0, 9.07], [-2.0, 1.15, 9.89], [-3.99, 2.3, 10.7], [-3.99, 0.0, 11.52], [-2.0, 1.15, 12.33], [-3.99, 2.3, 13.15], [-3.99, 0.0, 13.96], [-2.0, 1.15, 14.78], [-4.0, 2.3, 15.6], [-3.99, -0.0, 16.4], [-1.98, 1.16, 17.19], [-4.01, 2.27, 18.12], [-3.99, -0.01, 18.82], [-1.9, 1.26, 19.57], [-3.99, -2.3, 7.44], [-5.99, -1.15, 8.26], [0.0, 0.0, 9.07], [-3.99, -2.3, 9.89], [-5.99, -1.15, 10.7], [0.0, 0.0, 11.52], [-3.99, -2.3, 12.33], [-5.99, -1.15, 13.15], [0.0, 0.0, 13.96], [-3.99, -2.3, 14.78], [0.0, 2.3, 15.6], [0.0, -0.0, 16.44], [-3.99, -2.32, 17.2], [0.03, 2.3, 18.13], [0.01, 0.0, 19.02], [-3.94, -2.43, 19.58], [0.0, 4.61, 7.44], [-2.0, 5.76, 8.26], [-2.0, 3.46, 9.07], [0.0, 4.61, 9.89], [-2.0, 5.76, 10.7], [-2.0, 3.46, 11.52], [0.0, 4.61, 12.33], [-2.0, 5.76, 13.15], [-2.0, 3.46, 13.96], [0.0, 4.61, 14.78], [-1.99, 5.77, 15.6], [-2.0, 3.46, 16.38], [-0.01, 4.61, 17.19], [-2.01, 5.79, 18.13], [-2.0, 3.46, 18.76], [-0.14, 4.63, 19.57], [-0.57, 3.98, 32.84], [-2.0, 3.49, 30.64], [-0.57, 3.99, 28.38], [-2.0, 3.49, 26.12], [-0.54, 3.86, 23.85], [-1.99, 3.48, 21.38], [-2.28, 2.01, 32.84], [-3.71, 1.52, 30.64], [-2.28, 2.01, 28.38], [-3.7, 1.48, 26.23], [-2.41, 2.04, 23.84], [-3.93, 1.87, 20.79], [-5.7, -1.94, 32.84], [-1.14, 1.02, 30.64], [-5.7, -1.94, 28.38], [-1.14, 1.04, 26.11], [-5.69, -1.89, 23.98], [-1.27, 0.95, 21.88], [-3.99, 0.03, 32.84], [-5.42, -0.46, 30.64], [-3.99, 0.04, 28.38], [-5.4, -0.43, 26.23], [-4.0, 0.04, 22.87], [-5.56, -0.81, 20.87], [-1.43, -0.46, 32.84], [-2.85, -0.95, 30.64], [-1.43, -0.46, 28.38], [-2.89, -0.94, 26.22], [-1.48, -0.48, 23.96], [-2.46, -0.94, 20.86], [-4.85, 2.5, 32.84], [-0.29, 5.47, 30.64], [-4.85, 2.5, 28.38], [-0.31, 5.46, 26.12], [-4.82, 2.46, 23.99], [-0.14, 5.37, 21.87], [-3.14, 4.48, 32.84], [-4.56, 3.99, 30.64], [-3.14, 4.48, 28.38], [-4.56, 3.97, 26.12], [-3.05, 4.56, 23.84], [-4.55, 4.11, 21.89]], "largest_force_eV_per_A": 0.07}, "run_times": ["structure search with the learned potential PET-MAD and D3 (90 atoms): 166 s on 16 vCPUs (Intel Xeon).", "r²SCAN+rVV10 relaxation of a slab in our DFT code, 7 runs (42 to 90 atoms): 136 to 3,796 s each on 16 vCPUs (AMD EPYC, Intel Xeon).", "r²SCAN+rVV10 single point of a slab in our DFT code, 2 runs (90 atoms): 402 to 871 s each on 60 vCPUs (Intel Xeon).", "r²SCAN+rVV10 single point of a slab in our DFT code, 3 runs (42 to 48 atoms): 65 to 346 s each on 16 vCPUs (Intel Xeon)."]}